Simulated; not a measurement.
{"formula": "TiRuSn", "space_group": "Pnma", "property": "Mössbauer parameters", "of": {"nucleus": "99Ru"}, "method": {"name": "r²SCAN", "program": "dft", "known_error": "In our tests its isomer shifts missed 11 measured ones by 0.06 mm/s on average, of a range of 1.9."}, "notes": ["The parameters are for atoms at rest. Velocities are for the γ ray of 89.4 keV. The coupling is eQVzz, for the excited level's tabulated quadrupole moment Q of +231 mb (Stone, IAEA, INDC(NDS)-0833, 2021).", "The hyperfine field rests on the calculated magnetic order, leaves out its orbital and dipolar parts, which can be as large, and isn't given as a value. In our tests on two oxides, with parallel spins, it was 0.9 and 2.9 times the measured one.", "The isomer shift is against Ru metal, from the density at the nucleus by a straight line that is fitted to the measured shifts of 11 sites. Four of those are complex ions, which we calculated in salts of our own choice. We haven't compared this nucleus's calculated couplings with measured ones.", "Spin–orbit coupling is left out, which can move the gradients at and beside Sn. In our tests it moved some heavy elements' by next to nothing, and Bi's in Bi₂Se₃ by over half.", "The gradients are those of the magnetic state, whose order, uneven filling of the orbitals or slight distortion can give a site a gradient or an asymmetry that the structure's symmetry forbids.", "The remaining notes are on the crystal's structure and ground state.", "r²SCAN puts grey tin, the reference for Sn, about 0.1 eV per atom too far below white tin, the metal (against the real difference in Mehl et al., arXiv:2010.07168). So a metal's formation energy can be about 0.1 eV too high for each Sn atom, as our fit to measured intermetallics also finds, with a wide scatter. That changes its energy above the hull only where elemental Sn is a competing phase."], "caution": "The crystal's structure or ground state is in some doubt; see the notes after the results.", "structure": {"cell": {"a": 5.624, "b": 4.483, "c": 7.954}, "sites": [["Ti", "4c", 0.0224, 0.25, 0.2678], ["Ru", "4c", 0.1833, 0.25, 0.567], ["Sn", "4c", 0.1855, 0.25, 0.9091]], "relaxed_in": "r²SCAN", "starting_structure": "a guess, made by putting other elements into a known structure and scaling its cell"}, "values": {"sites": {"Ru": {"isomer_shift_mm_per_s": -0.45, "quadrupole_coupling_mm_per_s": 0.47, "Vzz_1e21_V_per_m2": 6.0, "asymmetry": 0.13, "Vzz_axis": "at 36° to its shortest bond (to Ti)", "contact_hyperfine_field_T": null}}}, "ground_state": {"method": "r²SCAN", "program": "dft", "energy_above_hull_meV_per_atom": 153, "magnetic_order": "ferromagnetic"}, "notes_on_the_results": {"notes": ["At Ru the calculation gives a contact hyperfine field of −0.7 T, counted as positive along the crystal's net spin moment.", "By Löwdin's projections, Ru's d orbitals hold 7.58 electrons, and dxy + dx²−y² − (dxz + dyz)/2 − dz² is +0.04, with z along the axis of Vzz. These counts move charge from anions to cations, so they compare only between sites with like neighbours, and to about 0.03 electron. A positive imbalance makes Vzz more positive, but uneven p orbitals, which aren't counted, often outweigh it.", "The remaining notes are on the crystal's structure and ground state.", "The crystal's relaxation moved far from the starting structure.", "DFT often gives a metal weak moments that the real one lacks, so this one's may not be real."]}, "run_times": {"this_property": ["r²SCAN single point with electric field gradients, 2 runs (12 atoms, spin-polarised): 37 s (450 k-points) and 59 s (972 k-points) on 16 vCPUs (AMD EPYC).", "r²SCAN single point (12 atoms, 576 k-points, spin-polarised): 81 s on 16 vCPUs (Intel Xeon).", "Together these used 47 vCPU-minutes."]}}